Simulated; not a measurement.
{"series": "Loss of X from NbF4X as a radical, in the gas", "what_changes": "the ligand X", "about": "These values are gathered from the members' own records, and the series may have further members that aren't given here. A pair of members is compared in the methods that have both. The methods disagree on it if two put it in opposite orders, each by more than any stated margin, and it's otherwise too close to tell if one is within that margin. Signs are counted likewise. A percentage is null where the mean size is within the margin. Agreement between methods doesn't show that they're right.", "quantities": [{"quantity": "the reaction's enthalpy at 298 K, in kJ/mol", "methods_and_checks": ["Single points, in Gaussian bases, on PBE0-D3(BJ) structures, with shared vibrational and spin–orbit terms. CCSD(T) is in a triple-zeta basis, with MP2's correction to quadruple zeta. A member may never have been made. The check that follows covers only the members that are marked as within it. On 30 measured transition metals' bond enthalpies (nearly all to F, Cl or methyl, and none of them to Zr or Hf), ωB97M-V is off by a mean of 18 kJ/mol (4.8%), and passes the marks that were set beforehand."], "members": [{"member": "NbHF4 (X = H)", "ωB97M-V": 227.3, "PBE0-D3(BJ)": 221.9, "r²SCAN-D4": 239.2, "ωB97M(2)": 230.7, "CCSD(T)": 234.7}, {"member": "NbMeF4 (X = Me)", "ωB97M-V": 227.3, "PBE0-D3(BJ)": 225.9, "r²SCAN-D4": 229.8, "ωB97M(2)": 233.7, "CCSD(T)": 231.8}, {"member": "NbEtF4 (X = Et)", "ωB97M-V": 212.9, "PBE0-D3(BJ)": 210.5, "r²SCAN-D4": 215.0, "ωB97M(2)": 221.9, "CCSD(T)": 223.5}, {"member": "Nb(nPr)F4 (X = nPr, propyl)", "ωB97M-V": 215.0, "PBE0-D3(BJ)": 212.7, "r²SCAN-D4": 217.2, "ωB97M(2)": 224.9, "CCSD(T)": 226.7}, {"member": "Nb(iPr)F4 (X = iPr, isopropyl)", "ωB97M-V": 202.6, "PBE0-D3(BJ)": 198.3, "r²SCAN-D4": 204.0, "ωB97M(2)": 214.1, "CCSD(T)": 217.7}, {"member": "Nb(iBu)F4 (X = iBu, isobutyl)", "ωB97M-V": 218.9, "PBE0-D3(BJ)": 215.8, "r²SCAN-D4": 220.5, "ωB97M(2)": 228.5, "CCSD(T)": 229.8}, {"member": "Nb(tBu)F4 (X = tBu, tert-butyl)", "ωB97M-V": 191.7, "PBE0-D3(BJ)": 183.9, "r²SCAN-D4": 190.7, "ωB97M(2)": 205.3, "CCSD(T)": 209.8}, {"member": "Nb(vinyl)F4 (X = vinyl, vinyl)", "ωB97M-V": 261.1, "PBE0-D3(BJ)": 259.1, "r²SCAN-D4": 264.7, "ωB97M(2)": 271.1, "CCSD(T)": 269.6}, {"member": "NbPhF4 (X = Ph)", "ωB97M-V": 270.9, "PBE0-D3(BJ)": 267.5, "r²SCAN-D4": 271.9, "ωB97M(2)": 283.6, "CCSD(T)": 282.2}, {"member": "Nb(SiH3)F4 (X = SiH3, silyl)", "ωB97M-V": 172.2, "PBE0-D3(BJ)": 170.3, "r²SCAN-D4": 176.1, "ωB97M(2)": 177.4, "CCSD(T)": 176.8}, {"member": "Nb(SiMe3)F4 (X = SiMe3, trimethylsilyl)", "ωB97M-V": 196.3, "PBE0-D3(BJ)": 188.3, "r²SCAN-D4": 192.9, "ωB97M(2)": 200.3, "CCSD(T)": 202.2}, {"member": "NbF5 (X = F)", "ωB97M-V": 509.4, "PBE0-D3(BJ)": 503.9, "r²SCAN-D4": 535.6, "ωB97M(2)": 515.5, "CCSD(T)": 511.8}, {"member": "NbF4Cl (X = Cl)", "ωB97M-V": 346.4, "PBE0-D3(BJ)": 351.9, "r²SCAN-D4": 377.7, "ωB97M(2)": 354.0, "CCSD(T)": 346.3}, {"member": "NbF4Br (X = Br)", "ωB97M-V": 267.7, "PBE0-D3(BJ)": 284.1, "r²SCAN-D4": 311.1, "ωB97M(2)": 287.6, "CCSD(T)": 283.0}, {"member": "NbF4I (X = I)", "ωB97M-V": 184.1, "PBE0-D3(BJ)": 205.3, "r²SCAN-D4": 228.2, "ωB97M(2)": 209.4, "CCSD(T)": 205.2}, {"member": "NbF4(NCO) (X = NCO, isocyanato)", "ωB97M-V": 362.7, "PBE0-D3(BJ)": 371.0, "r²SCAN-D4": 384.8, "ωB97M(2)": 376.9, "CCSD(T)": 370.0}, {"member": "NbF4(NH2) (X = NH2, amido)", "ωB97M-V": 340.3, "PBE0-D3(BJ)": 336.5, "r²SCAN-D4": 347.0, "ωB97M(2)": 350.3, "CCSD(T)": 346.0}, {"member": "NbF4(NHMe) (X = NHMe, methylamido)", "ωB97M-V": 316.8, "PBE0-D3(BJ)": 313.1, "r²SCAN-D4": 322.2, "ωB97M(2)": 331.4, "CCSD(T)": 330.9}, {"member": "NbF4(NHtBu) (X = NHtBu, tert-butylamido)", "ωB97M-V": 318.0, "PBE0-D3(BJ)": 313.6, "r²SCAN-D4": 321.6, "ωB97M(2)": 333.1, "CCSD(T)": 333.4}, {"member": "NbF4(NMe2) (X = NMe2, dimethylamido)", "ωB97M-V": 290.5, "PBE0-D3(BJ)": 288.7, "r²SCAN-D4": 297.9, "ωB97M(2)": 307.3, "CCSD(T)": 308.9}, {"member": "NbF4(NEtMe) (X = NEtMe, ethylmethylamido)", "ωB97M-V": 291.1, "PBE0-D3(BJ)": 289.4, "r²SCAN-D4": 298.0, "ωB97M(2)": 308.5, "CCSD(T)": 311.1}, {"member": "NbF4(NEt2) (X = NEt2, diethylamido)", "ωB97M-V": 291.8, "PBE0-D3(BJ)": 290.2, "r²SCAN-D4": 298.4, "ωB97M(2)": 309.8, "CCSD(T)": 313.4}, {"member": "NbF4(NiPr2) (X = NiPr2, diisopropylamido)", "ωB97M-V": 295.4, "PBE0-D3(BJ)": 292.3, "r²SCAN-D4": 299.5, "ωB97M(2)": 312.3, "CCSD(T)": 315.4}, {"member": "NbF4(hmds) (X = hmds, bis(trimethylsilyl)amido)", "ωB97M-V": 375.4, "PBE0-D3(BJ)": 370.8, "r²SCAN-D4": 377.3, "ωB97M(2)": 391.4, "CCSD(T)": 393.4}, {"member": "NbF4(OH) (X = OH, hydroxo)", "ωB97M-V": 412.3, "PBE0-D3(BJ)": 407.9, "r²SCAN-D4": 429.0, "ωB97M(2)": 422.5, "CCSD(T)": 418.7}, {"member": "NbF4(OMe) (X = OMe, methoxo)", "ωB97M-V": 365.8, "PBE0-D3(BJ)": 363.2, "r²SCAN-D4": 379.8, "ωB97M(2)": 382.7, "CCSD(T)": 384.7}, {"member": "NbF4(OEt) (X = OEt, ethoxo)", "ωB97M-V": 371.8, "PBE0-D3(BJ)": 366.0, "r²SCAN-D4": 381.0, "ωB97M(2)": 389.0, "CCSD(T)": 392.6}, {"member": "NbF4(OiPr) (X = OiPr, isopropoxo)", "ωB97M-V": 383.3, "PBE0-D3(BJ)": 378.0, "r²SCAN-D4": 392.1, "ωB97M(2)": 399.8, "CCSD(T)": 402.6}, {"member": "NbF4(OtBu) (X = OtBu, tert-butoxo)", "ωB97M-V": 389.5, "PBE0-D3(BJ)": 383.6, "r²SCAN-D4": 397.8, "ωB97M(2)": 406.6, "CCSD(T)": 409.3}, {"member": "NbF4(SH) (X = SH, sulfanyl)", "ωB97M-V": 262.7, "PBE0-D3(BJ)": 269.5, "r²SCAN-D4": 288.2, "ωB97M(2)": 273.9, "CCSD(T)": 268.3}], "agreement": {"margin": 4.0, "all methods": {"on_each_member's_sign": {"agree": 30, "disagree": 0}, "on_each_pair's_order": {"agree": 398, "disagree": 15, "too_close_to_tell": 22}}, "PBE0-D3(BJ) against ωB97M-V": {"on_each_member's_sign": {"agree": 30, "disagree": 0}, "on_each_pair's_order": {"agree": 414, "disagree": 4, "too_close_to_tell": 17}, "mean_difference": -1.27, "mean_absolute_difference_as_percent_of_the_mean_size": 1.8, "mean_absolute_difference_in_changes_between_members_as_percent_of_their_mean_size": 6.6}, "r²SCAN-D4 against ωB97M-V": {"on_each_member's_sign": {"agree": 30, "disagree": 0}, "on_each_pair's_order": {"agree": 401, "disagree": 12, "too_close_to_tell": 22}, "mean_difference": 10.6, "mean_absolute_difference_as_percent_of_the_mean_size": 3.7, "mean_absolute_difference_in_changes_between_members_as_percent_of_their_mean_size": 13.6}, "ωB97M(2) against ωB97M-V": {"on_each_member's_sign": {"agree": 30, "disagree": 0}, "on_each_pair's_order": {"agree": 417, "disagree": 3, "too_close_to_tell": 15}, "mean_difference": 12.7, "mean_absolute_difference_as_percent_of_the_mean_size": 4.4, "mean_absolute_difference_in_changes_between_members_as_percent_of_their_mean_size": 6.4}, "CCSD(T) against ωB97M-V": {"on_each_member's_sign": {"agree": 30, "disagree": 0}, "on_each_pair's_order": {"agree": 419, "disagree": 1, "too_close_to_tell": 15}, "mean_difference": 12.6, "mean_absolute_difference_as_percent_of_the_mean_size": 4.3, "mean_absolute_difference_in_changes_between_members_as_percent_of_their_mean_size": 8.2}}}, {"quantity": "the length of the bond that breaks, in Å", "methods_and_checks": ["Relaxed in PBE0-D3(BJ), in the DFT code. On 33 measured gas-phase bond lengths, PBE0-D3(BJ) is off by a mean of 0.009 Å (0.5%), and passes the marks that were set beforehand."], "members": [{"member": "NbHF4 (X = H)", "PBE0-D3(BJ)": 1.73}, {"member": "NbMeF4 (X = Me)", "PBE0-D3(BJ)": 2.125}, {"member": "NbEtF4 (X = Et)", "PBE0-D3(BJ)": 2.13}, {"member": "Nb(nPr)F4 (X = nPr, propyl)", "PBE0-D3(BJ)": 2.128}, {"member": "Nb(iPr)F4 (X = iPr, isopropyl)", "PBE0-D3(BJ)": 2.139}, {"member": "Nb(iBu)F4 (X = iBu, isobutyl)", "PBE0-D3(BJ)": 2.129}, {"member": "Nb(tBu)F4 (X = tBu, tert-butyl)", "PBE0-D3(BJ)": 2.151}, {"member": "Nb(vinyl)F4 (X = vinyl, vinyl)", "PBE0-D3(BJ)": 2.119}, {"member": "NbPhF4 (X = Ph)", "PBE0-D3(BJ)": 2.122}, {"member": "Nb(SiH3)F4 (X = SiH3, silyl)", "PBE0-D3(BJ)": 2.645}, {"member": "Nb(SiMe3)F4 (X = SiMe3, trimethylsilyl)", "PBE0-D3(BJ)": 2.654}, {"member": "NbF5 (X = F)", "PBE0-D3(BJ)": 1.863}, {"member": "NbF4Cl (X = Cl)", "PBE0-D3(BJ)": 2.256}, {"member": "NbF4Br (X = Br)", "PBE0-D3(BJ)": 2.404}, {"member": "NbF4I (X = I)", "PBE0-D3(BJ)": 2.62}, {"member": "NbF4(NCO) (X = NCO, isocyanato)", "PBE0-D3(BJ)": 1.93}, {"member": "NbF4(NH2) (X = NH2, amido)", "PBE0-D3(BJ)": 1.936}, {"member": "NbF4(NHMe) (X = NHMe, methylamido)", "PBE0-D3(BJ)": 1.931}, {"member": "NbF4(NHtBu) (X = NHtBu, tert-butylamido)", "PBE0-D3(BJ)": 1.925}, {"member": "NbF4(NMe2) (X = NMe2, dimethylamido)", "PBE0-D3(BJ)": 1.91}, {"member": "NbF4(NEtMe) (X = NEtMe, ethylmethylamido)", "PBE0-D3(BJ)": 1.907}, {"member": "NbF4(NEt2) (X = NEt2, diethylamido)", "PBE0-D3(BJ)": 1.903}, {"member": "NbF4(NiPr2) (X = NiPr2, diisopropylamido)", "PBE0-D3(BJ)": 1.905}, {"member": "NbF4(hmds) (X = hmds, bis(trimethylsilyl)amido)", "PBE0-D3(BJ)": 1.905}, {"member": "NbF4(OH) (X = OH, hydroxo)", "PBE0-D3(BJ)": 1.862}, {"member": "NbF4(OMe) (X = OMe, methoxo)", "PBE0-D3(BJ)": 1.845}, {"member": "NbF4(OEt) (X = OEt, ethoxo)", "PBE0-D3(BJ)": 1.808}, {"member": "NbF4(OiPr) (X = OiPr, isopropoxo)", "PBE0-D3(BJ)": 1.802}, {"member": "NbF4(OtBu) (X = OtBu, tert-butoxo)", "PBE0-D3(BJ)": 1.806}, {"member": "NbF4(SH) (X = SH, sulfanyl)", "PBE0-D3(BJ)": 2.364}]}]}